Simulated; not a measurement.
{"formula": "CdS", "space_group": "F-43m", "property": "a dopant's or impurity's charge states, levels and formation energy", "of": {"defect": "Si on Cd's site"}, "series": ["Guests on Cd's site in CdS (F-43m)", "Si on Cd's site in different crystals"], "results": {"r²SCAN": {"method": {"name": "r²SCAN supercell at one k-point, searched from several starting structures in PBEsol, corrected for its size, and set against HSE06's band edges, with the energies of the states that are stable or nearly so from a larger supercell of 128 atoms", "program": "VASP 6.6.1 for the supercells and the alignment of the band edges, and our DFT code for the host's permittivities, gap in HSE06 and competing phases, with our own scripts for the search, the relaxations and the size correction", "known_error": "As it's run here, against 16 measured levels of s and p elements on a site (12 in Si or Ge), this method was 0.09 eV off on average, or 7% of the gap (34% at worst), where guessing mid-gap is 31% off. That passed our mark. It gave no value for 2 more. The tests of the method as it's run here weren't blind: the calculation, and our rules for which values count, were refined after results on those cases had been seen, though nothing was fitted to them. Formation energies were checked only for 8 interstitial 3d metals in Si, and were 0.43 eV (16%) from measured ones on average, and mostly too low.", "formation_energies": "They are VASP's, all raised by 0.03 eV, which is our DFT code's difference from it on single points at a charge of +2, each with its own elements. That is because VASP's PAW files here are lighter."}, "values": {"host_band_gap_in_HSE06_eV": 2.11, "stable_charges": [2, 1], "further_charges_may_be_stable": true, "transition_levels": [{"charges": "+2/+1", "above_valence_band_eV": null, "below_conduction_band_eV": null}], "formation_energy_with_fermi_level_at_valence_band_top_eV": {"+2": -2.11, "+1": null}, "formation_energy_with_fermi_level_in_mid_gap_eV": 0.0, "growth_for_these_energies": {"favours_the_defect": "most", "chemical_potentials_from_elements_at_0_K_eV": {"Si": 0.0, "Cd": -0.39}, "in_equilibrium_with": ["elemental Si", "solid Cd₄SiS₆ from the Materials Project"]}}, "bader_charges": {"method": "Bader's partition of r²SCAN's density in our DFT code, on VASP's structures and spins, in units of e. They are usually much smaller than formal charges.", "by_the_cell's_charge": {"+2": {"guest": 2.64, "atom_that_it_replaces": 0.94, "nearest_neighbours": [{"element": "S", "count": 4, "mean_charge": -1.16, "in_the_perfect_crystal": -0.94}]}}}, "second_code": {"method": "Our DFT code repeated the stable states in r²SCAN as single points on VASP's structures and spins, with its own PAW files and its own energies of the elements. It then searched each for a lower electronic state, with the spin free and the atoms held. The structures, the band edges, any change in a larger supercell and any hydrogen-like estimate are taken from the first calculation, so those aren't checked.", "formation_energy_from_the_elements_in_mid_gap": {"VASP_eV": 0.36, "dft_eV": 0.39, "difference_as_percent": 7.8}, "search_by_charge": {"+2": "It found no state more than 0.05 eV lower."}}}, "HSE06": {"method": {"name": "HSE06 supercell at one k-point, with the atoms relaxed from where r²SCAN left them after a search in PBEsol, and corrected for its size, with r²SCAN's changes of energy in a larger supercell of 128 atoms", "program": "Our DFT code, after the semilocal runs in VASP 6.6.1, with our own scripts for the search, the relaxations and the size correction", "known_error": "As it's run here, against 18 measured levels of s and p elements on a site (13 in Si or Ge), this method was 0.08 eV off on average, or 9% of the gap (36% at worst), and mostly too high, where guessing mid-gap is 32% off. That passed our mark. The tests of the method as it's run here weren't blind: the calculation, and our rules for which values count, were refined after results on those cases had been seen, though nothing was fitted to them."}, "values": {"host_band_gap_eV": 2.11, "stable_charges": null, "transition_levels": [{"charges": "+2/+1", "above_valence_band_eV": null, "below_conduction_band_eV": null}, {"charges": "+1/0", "above_valence_band_eV": null, "below_conduction_band_eV": null}]}, "second_code": {"method": "For a random sample, VASP repeated this study in HSE06 with its own PAW files, from the same structures of r²SCAN's, which it relaxed. It shares the host's gap, the step from the supercell's k-point to the valence-band top, the permittivity and r²SCAN's changes in a larger supercell. It tried only the spins that r²SCAN had, and made no search for a lower state.", "result": "Neither code has a settled deep level."}}, "DD-RSH-CAM": {"method": {"name": "DD-RSH-CAM supercell at one k-point, with the atoms relaxed from where r²SCAN left them after a search in PBEsol, and corrected for its size, with r²SCAN's changes of energy in a larger supercell of 128 atoms", "program": "Our DFT code, after the semilocal runs in VASP 6.6.1, with our own scripts for the search, the relaxations and the size correction", "known_error": "As it's run here, against 16 measured levels of s and p elements on a site (13 in Si or Ge), this method was 0.10 eV off on average, or 10% of the gap (42% at worst), and mostly too high, where guessing mid-gap is 31% off. That passed our mark. It gave no value for 2 more. The tests of the method as it's run here weren't blind: the calculation, and our rules for which values count, were refined after results on those cases had been seen, though nothing was fitted to them."}, "values": {"host_band_gap_eV": 2.68, "stable_charges": null, "transition_levels": [{"charges": "+2/+1", "above_valence_band_eV": null, "below_conduction_band_eV": null}, {"charges": "+1/0", "above_valence_band_eV": null, "below_conduction_band_eV": null}]}, "second_code": {"method": "For a random sample, VASP repeated this study in DD-RSH-CAM with its own PAW files, from the same structures of r²SCAN's, which it relaxed. It shares the host's gap, the step from the supercell's k-point to the valence-band top, the permittivity and r²SCAN's changes in a larger supercell. It tried only the spins that r²SCAN had, and made no search for a lower state.", "result": "Neither code has a settled deep level."}}}, "agreement": "This defect has settled charges or levels only in r²SCAN, so no other functional confirms them.", "formation_energy_from_the_elements_in_mid_gap": {"about": "The guest comes from its element at 0 K, and any atom that it replaces returns to its own, so no compound limits their chemical potentials. The Fermi level is in the middle of HSE06's gap, and each method has its own lowest charge there. The elements have r²SCAN's structures and magnetic orders in each method, but for weak moments and moves worth under 0.05 eV, and any change that r²SCAN found in a larger supercell is added in each. Unless it's noted otherwise, the r²SCAN and rev-vdW-DF2 values are VASP's, shifted by our DFT code's difference from it on single points in r²SCAN. The HSE06 value comes from the same code and supercells as its levels, with no dispersion forces. The rev-vdW-DF2 value comes from single points in VASP on r²SCAN's structures and spins, at each charge within 0.5 eV of the lowest in r²SCAN. HSE06's and rev-vdW-DF2's formation energies haven't been checked against measurements.", "r²SCAN": {"program": "VASP, shifted towards our DFT code", "charge": 2, "energy_eV": 0.39}, "HSE06": {"no_value": "It isn't settled in this method."}, "rev-vdW-DF2": {"program": "VASP, shifted towards our DFT code", "charge": 2, "energy_eV": 0.23}, "agreement": {"on_the_sign": "they agree", "spread_eV": 0.16, "spread_as_percent_of_the_mean_size": 52}}, "explaining_quantities": {"about": "These are for the first supercell, and the charges that came out stable, except those whose energy is only an estimate. Each functional relaxes from the last one's structure, and stops once it's predicted to gain under 8 meV more (16 in r²SCAN, after its first step), so distances may be a few hundredths of an Å off its own minimum, or still the last one's. One k-point can split bonds that should be equal, by as much as 6% for a soft centre in a narrow gap, and so a splitting of that size doesn't show a real distortion. A guest's move off its site may be false too. Orbitals are Kohn–Sham ones at the supercell's one k-point, which misses the band edges, and count from that functional's own valence-band top with no correction for the cell's charge, so they aren't transition levels. The nearest atoms needn't all be bonded.", "host_band_edges_on_r²SCAN's_structure_with_the_mean_potentials_aligned": {"r²SCAN": {"valence_band_top_eV": 0.0, "conduction_band_bottom_eV": 1.53}, "HSE06": {"valence_band_top_eV": -0.39, "conduction_band_bottom_eV": 1.72}}, "host_static_permittivity_in_r²SCAN_principal_values": [9.1, 9.1, 9.1], "r²SCAN": {"moments_and_shares": "within VASP's atomic spheres", "nearest_atoms_of_the_replaced_atom_Å": {"S": [2.54, 2.54, 2.55, 2.55]}, "by_charge": {"+2": {"nearest_atoms_Å": {"S": [2.17, 2.17, 2.18, 2.18]}, "guest_off_its_site_Å": 0.01, "largest_move_of_a_host_atom_Å": 0.37, "the_cell's_moment_μB": 0, "highest_filled_orbital": {"eV": -0.16, "percent_on_the_guest": 0}, "lowest_empty_orbital": {"eV": 2.15, "percent_on_the_guest": 6}}}}, "HSE06": {"moments_and_shares": "Hirshfeld's and Voronoi's, in our DFT code", "nearest_atoms_of_the_replaced_atom_Å": {"S": [2.54, 2.54, 2.55, 2.55]}, "by_charge": {"+2": {"is_settled": false, "nearest_atoms_Å": {"S": [2.18, 2.18, 2.18, 2.18]}, "guest_off_its_site_Å": 0.01, "largest_move_of_a_host_atom_Å": 0.37, "the_cell's_moment_μB": 0, "highest_filled_orbital": {"eV": -0.19, "percent_on_the_guest": 0}, "lowest_empty_orbital": {"eV": 2.8, "percent_on_the_guest": 4}}}}, "DD-RSH-CAM": {"moments_and_shares": "Hirshfeld's and Voronoi's, in our DFT code", "nearest_atoms_of_the_replaced_atom_Å": {"S": [2.54, 2.54, 2.55, 2.55]}, "by_charge": {"+2": {"is_settled": false, "nearest_atoms_Å": {"S": [2.17, 2.17, 2.17, 2.17]}, "guest_off_its_site_Å": 0.01, "largest_move_of_a_host_atom_Å": 0.38, "the_cell's_moment_μB": 0, "highest_filled_orbital": {"eV": -0.21, "percent_on_the_guest": 0}, "lowest_empty_orbital": {"eV": 3.4, "percent_on_the_guest": 4}}}}}, "structure": {"host": {"relaxed_in": "r²SCAN", "relaxed_by": "our DFT code", "cell": {"a": 5.878}, "sites": [["Cd", "4a", 0, 0, 0], ["S", "4c", 0.25, 0.25, 0.25]], "starting_structure": "a measured one from the Crystallography Open Database"}, "defect_in_r²SCAN": {"supercell_vectors_Å": [[-8.816, 0.0, 8.816], [0.0, 8.816, 8.816], [-8.816, 8.816, 0.0]], "the_16_nearest_atoms_from_the_guest_by_charge_Å": {"+2": [["S", -1.26, 1.25, -1.25], ["S", 1.26, 1.26, 1.25], ["S", 1.26, -1.25, -1.26], ["S", -1.25, -1.26, 1.26], ["Cd", 2.94, -2.93, 0.05], ["Cd", 2.94, -0.03, 2.94], ["Cd", -2.94, -2.93, -0.06], ["Cd", -0.06, -2.93, -2.95], ["Cd", 0.06, -2.94, 2.95], ["Cd", -2.95, -0.03, -2.95], ["Cd", -2.95, 0.08, 2.95], ["Cd", 0.05, 2.95, -2.95], ["Cd", -0.06, 2.97, 2.95], ["Cd", 2.96, 0.08, -2.96], ["Cd", 2.96, 2.97, -0.06], ["Cd", -2.96, 2.97, 0.06]]}}}, "notes": {"on all the methods": ["Charges from +2 to 0 were calculated, in a supercell of 54 atoms whose images lie 12.5 Å apart. There, at one mean-value k-point, away from Γ, VASP relaxed 34 defect structures with PBEsol, and then, with r²SCAN, the best at each charge that the defect held. A relaxation stops, often at its first step in the second functional, once it is predicted to gain under 4 meV more in the first or 8 meV in the second (16 after its first step), and that gain is counted. One that runs out of steps may have up to 50 meV left. The size correction (after Kumagai and Oba) uses a static permittivity of 9.1. Of the structures in PBEsol, 20 began from random distortions, at charges of +2, +1 and 0. Where PBEsol left other forms near the best there, the lowest few were relaxed in r²SCAN too. Last, three in PBEsol began from the best structure of a nearby charge. That stage found no clearly lower state that is counted.", "Only the nearest neighbours are listed, so longer bonds may be left out.", "Every value leaves out spin–orbit coupling, which in r²SCAN narrows the host's gap by 0.02 eV (1%).", "The host was relaxed with its symmetry kept. On a coarser k-mesh that both codes took, VASP's gap with the supercell's PAW files differs from our DFT code's in HSE06 by −0.006 eV (−0.3%), and in DD-RSH-CAM by +0.008 eV (+0.3%).", "DD-RSH-CAM's share of exact exchange comes from the electronic permittivity in r²SCAN, and wasn't made self-consistent. Fitted to the screening in the random-phase approximation on r²SCAN's bands, its inverse range is 1.23 Å⁻¹.", "The search can still miss a lower structure. In 91 settled defects of a random sample, twelve further random starting structures at each charge that they held lowered the least energy at some Fermi level by over 0.1 eV in 11, in r²SCAN's first supercell. The median of those falls was 0.4 eV (17% of the gap), and the largest 1.9 eV. Counting unstable charges too, 27 of 424 states fell by over 0.1 eV. This record's values include no such further random structures.", "To scale any error here, 0.1 eV is 4.7% of this crystal's gap in HSE06. The tests and other runs of ours that the methods' notes cite mostly used earlier builds of the programs."], "on r²SCAN": ["Aligned by the mean electrostatic potential, HSE06's valence-band top lies 0.39 eV below r²SCAN's, and its conduction-band bottom 0.19 eV above r²SCAN's, whose gap is 1.53 eV with the supercell's settings. Unless it is said below, a deep level stays put while those edges move, so its depth changes by that edge's shift.", "With r²SCAN, VASP also relaxed the states that are stable or nearly so in a larger supercell, of 128 atoms whose images lie 16.6 Å apart, and corrected them likewise. That changed their energies by −0.10 eV at +2 and +0.07 eV at 0. The results include those changes, while the structures are the first cell's. Any other charge takes the change of the nearest one that was repeated. Counting from the valence-band top, the first cell alone gave (+2/+1) not settled; (+1/0) not settled.", "The level (+2/+1) isn't settled: at a charge of +1, the search for a trapped electron found, as its lowest, one that has at most a quarter of its orbital on any one atom, and whose depth this method can't give. It isn't known whether the defect can turn negative.", "At a charge of +2, it has 4 S at 2.18 Å, where Cd had 4 S at 2.55 Å.", "At a charge of 0 it or the atoms near it can rearrange, but the best such structure that was found misses being stable by 0.43 eV where it comes nearest: it has 4 S at 2.40 to 2.56 Å, where Cd had 4 S at 2.55 Å.", "These further numbers aren't settled. A state at a charge of +1 isn't counted, since a carrier might trap itself more deeply. If it is counted, then by r²SCAN's own states, at +2, +1 and 0, (+1/0) lies 0.03 eV inside the conduction band, and (+2/+1) lies 0.26 eV inside the conduction band. A carrier in a wide orbital is counted from its band edge there, and moves with it from r²SCAN to HSE06. The energy of an electron in a wide orbital depends on the cell. At its one k-point, the perfect crystal's lowest empty level lies 0.88 eV above the conduction-band bottom. At a charge of +1 the search for a trapped electron found one that is bound by 0.08 eV, but only 24% of it lies on its leading atom. The distortion that traps the electron costs 0.60 eV, so that its light would peak at 1.43 eV.", "Whether a charge more negative than +1 is stable isn't known, since that turns on an energy that this method can't give.", "These numbers aren't settled, and are only for information. With the Fermi level at the valence-band top, the formation energy came out at −0.11 eV or less at a charge of +1 and 1.97 eV or less at 0. A bound isn't a run's energy, but that of the next charge with a weakly bound carrier added.", "With the Fermi level less than 1.05 eV above the valence-band top its energy is below zero, so it would form until it had pushed the Fermi level back.", "The chemical potentials rest on energies at 0 K in r²SCAN, by our DFT code, of the elements, the host and any competing phases, each relaxed within its symmetry and searched for lower magnetic states in small cells. Those phases were picked from lists of known and predicted crystals by earlier calculations and learned potentials' estimates, so one may have been missed. Unmeasured cells that seem to be only the host with a little of the guest weren't counted."], "on HSE06": ["Our DFT code then relaxed the perfect cell and three of the defect's structures in HSE06, on the same lattice. The perfect cell's atoms hardly moved. The valence-band top is the perfect cell's highest level, moved by HSE06's step from its k-point to the true top, and the gap of 2.1 eV is HSE06's by our DFT code.", "At each structure's end our DFT code searched for a lower electronic state, with the net spin free. The atoms were held in that search, so it can miss a state that is lower only once they have moved. For the states that count it found none more than 0.03 eV lower.", "With r²SCAN, VASP also relaxed the states that are stable or nearly so in a larger supercell, of 128 atoms whose images lie 16.6 Å apart, and corrected them likewise. That changed their energies by −0.10 eV at +2 and +0.07 eV at 0. HSE06 wasn't run in that cell, and its energies at those charges are given the same changes. Any other charge takes the change of the nearest one that was repeated.", "As the Fermi level rises through the gap, the defect's charge seems to go from +2 to +1, then 0. (+2/+1) isn't settled: at a charge of +1, the search for a trapped electron found, as its lowest, one that has at most a quarter of its orbital on any one atom, and whose depth this method can't give. (+1/0) isn't settled: at a charge of +1, the search for a trapped electron found, as its lowest, one that has at most a quarter of its orbital on any one atom, and whose depth this method can't give. It isn't known whether the defect can turn negative.", "Counting from the valence-band top, the study from r²SCAN's energies, in the same gap, has (+2/+1) not settled; (+1/0) not settled. Not all of that study's levels are settled.", "At a charge of +2, it has 4 S at 2.18 Å, where Cd had 4 S at 2.55 Å.", "At a charge of 0 it can rearrange, but the best such structure that was found misses being stable by 0.53 eV where it comes nearest: it has 4 S at 2.42 to 2.60 Å, where Cd had 4 S at 2.55 Å.", "The defect's own relaxation in HSE06 gained 0.01 eV at +2, 0.01 eV at +1 and 0.02 eV at 0.", "These further numbers aren't settled. By HSE06's own states, at +2, +1 and 0, (+1/0) lies 0.17 eV inside the conduction band, and (+2/+1) lies 0.23 eV inside the conduction band. The energy of an electron in a wide orbital depends on the cell. At its one k-point, the perfect crystal's lowest empty level lies 0.92 eV above the conduction-band bottom, and the electron gains up to 0.10 eV by exchange with itself."], "on DD-RSH-CAM": ["Our DFT code then relaxed the perfect cell and three of the defect's structures in DD-RSH-CAM, on the same lattice. The perfect cell's atoms hardly moved. The valence-band top is the perfect cell's highest level, moved by DD-RSH-CAM's step from its k-point to the true top, and the gap of 2.7 eV is DD-RSH-CAM's by our DFT code. DD-RSH-CAM's share of exact exchange falls from 100% at short range to 18% at long range, which is the inverse of the crystal's electronic permittivity, and is half way between at 0.4 Å.", "At each structure's end our DFT code searched for a lower electronic state, with the net spin free. The atoms were held in that search, so it can miss a state that is lower only once they have moved. For the states that count it found none more than 0.03 eV lower.", "With r²SCAN, VASP also relaxed the states that are stable or nearly so in a larger supercell, of 128 atoms whose images lie 16.6 Å apart, and corrected them likewise. That changed their energies by −0.10 eV at +2 and +0.07 eV at 0. DD-RSH-CAM wasn't run in that cell, and its energies at those charges are given the same changes. Any other charge takes the change of the nearest one that was repeated.", "As the Fermi level rises through the gap, the defect's charge seems to go from +2 to +1, then 0. (+2/+1) isn't settled: at a charge of +1, the search for a trapped electron found, as its lowest, one that has at most a quarter of its orbital on any one atom, and whose depth this method can't give. (+1/0) isn't settled: at a charge of +1, the search for a trapped electron found, as its lowest, one that has at most a quarter of its orbital on any one atom, and whose depth this method can't give. It isn't known whether the defect can turn negative.", "Counting from the valence-band top, the study from r²SCAN's energies, in HSE06's gap of 2.1 eV, has (+2/+1) not settled; (+1/0) not settled. Not all of that study's levels are settled.", "At a charge of +2, it has 4 S at 2.17 Å, where Cd had 4 S at 2.55 Å.", "At a charge of 0 it can rearrange, but the best such structure that was found misses being stable by 0.25 eV where it comes nearest: it has 4 S at 2.41 to 2.59 Å, where Cd had 4 S at 2.55 Å.", "The defect's own relaxation in DD-RSH-CAM gained 0.01 eV at +2, 0.01 eV at +1 and 0.02 eV at 0.", "These further numbers aren't settled. By DD-RSH-CAM's own states, at +2, +1 and 0, (+2/+1) lies 0.05 eV inside the conduction band, and (+1/0) lies 0.06 eV inside the conduction band. The energy of an electron in a wide orbital depends on the cell. At its one k-point, the perfect crystal's lowest empty level lies 0.96 eV above the conduction-band bottom, and the electron gains up to 0.29 eV by exchange with itself."]}, "run_times": ["HSE06 single point, with a search for lower states, in our DFT code (54 atoms): 143 s on 8 vCPUs (AMD EPYC).", "HSE06 relaxation, with a search for lower states, in our DFT code, 4 runs (54 atoms): 67 to 320 s each on 8 vCPUs (AMD EPYC, Intel Xeon).", "HSE06 band edges of the host in our DFT code (2 atoms): 5 s on 16 vCPUs (AMD EPYC).", "DD-RSH-CAM single point, with a search for lower states, in our DFT code (54 atoms): 201 s on 8 vCPUs (AMD EPYC).", "DD-RSH-CAM relaxation, with a search for lower states, in our DFT code, 4 runs (54 atoms): 152 to 1,199 s each on 8 vCPUs (AMD EPYC, Intel Xeon).", "DD-RSH-CAM band edges of the host in our DFT code (2 atoms): 7 s on 16 vCPUs (AMD EPYC).", "HSE06 single point of a reference in our DFT code, 2 runs (2 atoms): 7 to 17 s each on 8 vCPUs (AMD EPYC).", "r²SCAN single point, with a search for lower states, in our DFT code, 2 runs (54 atoms): 43 to 46 s each on 8 vCPUs (AMD EPYC).", "r²SCAN single point of a reference in our DFT code, 2 runs (2 atoms): 2 to 5 s each on 8 vCPUs (AMD EPYC)."]}